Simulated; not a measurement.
{"formula": "Gd2WO6", "space_group": "P2/c", "property": "relaxed structure and formation energy", "method": {"name": "r²SCAN", "program": "dft", "known_error": "On oxides and halides in our tests, it missed measured formation enthalpies by 0.07 eV per atom and volumes by 1% on average. Its competing phases and elements may have used any of our builds. Put on one zero, their energies agreed within 0.13 meV per atom in nine of ten, but about one magnetic run in fifty ended in another state."}, "notes": ["A learned potential took the relaxation's first steps, and DFT finished it. No distortion of lower symmetry was looked for, except any that an order of spins or orbitals brings, so the crystal may be unstable against one.", "The values with spin–orbit coupling rest on a further run, with no atom moved and the spins started along c. All the others leave it out.", "The hull is built from a list of measured and predicted phases of these elements, in the same method. Most of those were relaxed by a learned potential and then loosely by DFT, which in a few left the potential's cell as it was.", "In our tests the cohesive energies of 22 transition metals missed by 0.4 eV per atom on average, and a compound carries its elements' errors in proportion.", "A label such as Gd1 counts that element's sites, in the structure's order.", "The formation energy is relative to ferromagnetic hcp Gd, bcc W and O₂ molecules.", "In a wide-gap oxide of Ti, V, Nb, Ta, Mo or W, the gap in r²SCAN is typically 0 to 15% below the measured edge of absorption, by our tests.", "r²SCAN can choose the wrong magnetic order, or give one to a crystal that really has none."], "caution": "Some of these results are doubtful; see the notes after them.", "structure": {"cell": {"a": 7.702, "b": 5.405, "c": 11.492, "beta": 104.12}, "sites": [["Gd", "2e", 0, 0.1825, 0.25], ["Gd", "2f", 0.5, 0.2363, 0.25], ["Gd", "4g", 0.2991, 0.3085, 0.9229], ["W", "4g", 0.2208, 0.248, 0.6128], ["O", "4g", 0.0069, 0.1414, 0.889], ["O", "4g", 0.1362, 0.3483, 0.4544], ["O", "4g", 0.2092, 0.4909, 0.2266], ["O", "4g", 0.2826, 0.0378, 0.7691], ["O", "4g", 0.3527, 0.0142, 0.0703], ["O", "4g", 0.4354, 0.4624, 0.6038]], "relaxed_in": "r²SCAN", "before_relaxation": {"source": "a guess, made by putting other elements into another crystal's structure, and relaxing or resizing it with learned potentials", "space_group": "P2/c", "cell": {"a": 7.708, "b": 5.413, "c": 11.495, "beta": 104.03}, "sites": [["Gd", "2e", 0, 0.1846, 0.25], ["Gd", "2f", 0.5, 0.2363, 0.25], ["Gd", "4g", 0.2993, 0.3076, 0.9229], ["W", "4g", 0.2204, 0.2479, 0.6127], ["O", "4g", 0.0079, 0.1391, 0.8895], ["O", "4g", 0.1353, 0.3508, 0.4542], ["O", "4g", 0.2089, 0.4911, 0.2272], ["O", "4g", 0.2819, 0.0368, 0.7687], ["O", "4g", 0.353, 0.0148, 0.07], ["O", "4g", 0.4353, 0.4623, 0.6038]]}}, "values": {"formation_energy_eV_per_atom": -3.247, "energy_above_hull_meV_per_atom": 0, "cohesive_energy_eV_per_atom": 6.92, "band_gap_eV": 3.52, "gap_is_direct": false, "least_direct_gap_eV": 3.53, "density_g_per_cm3": 8.51, "volume_Å3_per_atom": 12.89, "magnetic_order": "antiferromagnetic", "kind_of_order_is_decided_in_this_method": false, "net_moment_μB_per_formula_unit": 0.0, "formation_energy_with_spin_orbit_eV_per_atom": -3.241, "band_gap_with_spin_orbit_eV": 3.46, "dimensions_of_bonding": 3, "is_polar": false, "nearest_neighbours_Å": {"W–O": 1.84, "Gd–O": 2.27}, "neighbours": {"Gd1 and Gd2": "8 O at 2.29 to 2.59 Å", "Gd3": "7 O at 2.27 to 2.45 Å [1 more O at 3.18 Å]", "W": "6 O at 1.84 to 2.08 Å", "O1, O2 and O5": "1 W at 1.84 to 1.88 Å and 2 Gd at 2.29 to 2.49 Å", "O3, O4 and O6": "1 W at 1.94 to 2.08 Å and 3 Gd at 2.27 to 2.59 Å"}, "shortest_distances_of_other_pairs_Å": {"Gd–W": 3.39, "Gd–Gd": 3.72}, "lowest_mixture_of_other_formulas": [{"formula": "Gd2W2O9", "space_group": "P2_1/c", "share_of_atoms": 0.578, "formation_energy_eV_per_atom": -2.979, "structure_is_from": "the Materials Project"}, {"formula": "Gd6WO12", "space_group": "R-3", "share_of_atoms": 0.422, "formation_energy_eV_per_atom": -3.516, "structure_is_from": "the Materials Project"}], "energy_above_that_mixture_meV_per_atom": -42}, "measured": ["Measured on Gd2WO6 (C2/c): formation enthalpy -2824 kJ/mol.", "Measured on Gd2WO6 (C2/c): formation enthalpy -2824 kJ/mol, or -3.252 eV/atom."], "notes_on_the_results": {"notes": ["Through its 8 O, Gd1 shares edges with 6 Gd and 2 W, and corners with 4 W. Through its 8 O, Gd2 shares edges with 6 Gd and 4 W, and corners with 2 Gd. Through its 7 O, Gd3 shares edges with 5 Gd and 2 W, and corners with 1 Gd and 3 W. Through its 6 O, W shares edges with 5 Gd, and corners with 5 Gd.", "Another structure of this formula, one from the Materials Project in space group P2_12_12_1, lies 8 meV per atom above the crystal.", "The relaxed crystal is itself among the listed phases, one built by analogy with a form of Sm₂WO₆.", "The magnetic order is undecided, since the lowest states are too close to rank with confidence.", "The band gap is indirect, from the zone-boundary point k = (0.5, 0, 0) to the zone-boundary point k = (0.5, 0, −0.5). At their nearest, the two edges' k-points lie 0.28 Å⁻¹ apart. The least direct gap lies at the zone-boundary point k = (0.5, 0, −0.5). Here k is in the reciprocal axes of the conventional cell."]}, "run_times": {"relaxation_and_ground_state": ["The learned potential PET-OMat, first guess at the structure, which DFT may not use (36 atoms): 13 s on 4 vCPUs (AMD EPYC).", "r²SCAN single point, 61 runs (spin-polarised): from 12 s (36 atoms, 18 k-points, light settings) to 90 s (36 atoms, 105 k-points) on 16 vCPUs (AMD EPYC), summing to 23 min.", "r²SCAN relaxation (36 atoms, 18 k-points, spin-polarised, 7 steps): 34 s on 16 vCPUs (AMD EPYC).", "r²SCAN single point with band energies, 3 runs (36 atoms, spin-polarised): from 39 s (18 k-points, bands at 12 k-points) to 2.7 min (105 k-points, bands at 74 k-points) on 16 vCPUs (AMD EPYC), summing to 5.1 min.", "r²SCAN+SOC single point with band energies (36 atoms, 18 k-points, bands at 12 k-points): 23 min on 16 vCPUs (AMD EPYC).", "Together these used 14 vCPU-hours."]}}